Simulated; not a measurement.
{"series": "The ions of HfH₃₋ₙClₙ, in the gas", "what_changes": "the number of H ligands that Cl replaces, n", "about": "These values are gathered from the members' own records, and the series may have further members that aren't given here. A pair of members is compared in the methods that have both. The methods disagree on it if two put it in opposite orders, each by more than any stated margin, and it's otherwise too close to tell if one is within that margin. Signs are counted likewise. A percentage is null where the mean size is within the margin. Agreement between methods doesn't show that they're right.", "quantities": [{"quantity": "the vertical ionisation energy, in eV", "methods_and_checks": ["Single points in PySCF, in a triple-zeta basis with diffuse functions (quadruple zeta for CCSD(T)), on ωB97X-D3(BJ) structures, with a shared spin–orbit shift and, unless the value is vertical, zero-point energy. A member may never have been made. The check that follows covers only the members that are marked as within it. On 24 measured vertical ionisation energies of transition metals' compounds (d⁰ and d¹⁰ halides and oxides, metallocenes and two carbonyls), ωB97M-V is off by a mean of 0.22 eV (2.3%), which passes the limit of 5% that was set beforehand, as do its trends."], "members": [{"member": "HfH3", "ωB97M-V": 7.7, "PBE0-D3(BJ)": 7.78, "r²SCAN-D4": 7.91, "B2GP-PLYP-D3(BJ)": 7.74, "CCSD(T)": 7.69}, {"member": "HfH2Cl", "ωB97M-V": 7.89, "PBE0-D3(BJ)": 7.95, "r²SCAN-D4": 8.06, "B2GP-PLYP-D3(BJ)": 7.91, "CCSD(T)": 7.87}, {"member": "HfHCl2", "ωB97M-V": 7.97, "PBE0-D3(BJ)": 8.02, "r²SCAN-D4": 8.09, "B2GP-PLYP-D3(BJ)": 7.97, "CCSD(T)": 7.95}, {"member": "HfCl3", "ωB97M-V": 8.03, "PBE0-D3(BJ)": 8.06, "r²SCAN-D4": 8.1, "B2GP-PLYP-D3(BJ)": 8.01, "CCSD(T)": 8.01}], "agreement": {"margin": 0.05, "all methods": {"on_each_member's_sign": {"agree": 4, "disagree": 0}, "on_each_pair's_order": {"agree": 3, "disagree": 0, "too_close_to_tell": 3}}, "PBE0-D3(BJ) against ωB97M-V": {"on_each_member's_sign": {"agree": 4, "disagree": 0}, "on_each_pair's_order": {"agree": 5, "disagree": 0, "too_close_to_tell": 1}, "mean_difference": 0.055, "mean_absolute_difference_as_percent_of_the_mean_size": 0.7, "mean_absolute_difference_in_changes_between_members_as_percent_of_their_mean_size": 15.0}, "r²SCAN-D4 against ωB97M-V": {"on_each_member's_sign": {"agree": 4, "disagree": 0}, "on_each_pair's_order": {"agree": 3, "disagree": 0, "too_close_to_tell": 3}, "mean_difference": 0.143, "mean_absolute_difference_as_percent_of_the_mean_size": 1.8, "mean_absolute_difference_in_changes_between_members_as_percent_of_their_mean_size": 43.9}, "B2GP-PLYP-D3(BJ) against ωB97M-V": {"on_each_member's_sign": {"agree": 4, "disagree": 0}, "on_each_pair's_order": {"agree": 5, "disagree": 0, "too_close_to_tell": 1}, "mean_difference": 0.01, "mean_absolute_difference_as_percent_of_the_mean_size": 0.3, "mean_absolute_difference_in_changes_between_members_as_percent_of_their_mean_size": 18.7}, "CCSD(T) against ωB97M-V": {"on_each_member's_sign": {"agree": 4, "disagree": 0}, "on_each_pair's_order": {"agree": 6, "disagree": 0}, "mean_difference": -0.0175, "mean_absolute_difference_as_percent_of_the_mean_size": 0.2, "mean_absolute_difference_in_changes_between_members_as_percent_of_their_mean_size": 2.8}}}, {"quantity": "the adiabatic ionisation energy, in eV", "methods_and_checks": ["Single points in PySCF, in a triple-zeta basis with diffuse functions (quadruple zeta for CCSD(T)), on ωB97X-D3(BJ) structures, with a shared spin–orbit shift and, unless the value is vertical, zero-point energy. A member may never have been made. Each ion has the lowest form that any start reached. Other isomers weren't searched for, and may lie lower. The check that follows covers only the members that are marked as within it. On 23 measured adiabatic ionisation energies of transition metals' compounds (small oxides, carbonyls, Cp compounds and three monofluorides), ωB97M-V is off by a mean of 0.22 eV (2.9%), which passes the limit of 5% that was set beforehand, as do its trends."], "members": [{"member": "HfH3", "ωB97M-V": 7.31, "PBE0-D3(BJ)": 7.35, "r²SCAN-D4": 7.45, "B2GP-PLYP-D3(BJ)": 7.31, "CCSD(T)": 7.31}, {"member": "HfH2Cl", "ωB97M-V": 7.4, "PBE0-D3(BJ)": 7.4, "r²SCAN-D4": 7.46, "B2GP-PLYP-D3(BJ)": 7.4, "CCSD(T)": 7.41}, {"member": "HfHCl2", "ωB97M-V": 7.57, "PBE0-D3(BJ)": 7.55, "r²SCAN-D4": 7.58, "B2GP-PLYP-D3(BJ)": 7.56, "CCSD(T)": 7.58}, {"member": "HfCl3", "ωB97M-V": 7.78, "PBE0-D3(BJ)": 7.75, "r²SCAN-D4": 7.78, "B2GP-PLYP-D3(BJ)": 7.75, "CCSD(T)": 7.8}], "agreement": {"margin": 0.05, "all methods": {"on_each_member's_sign": {"agree": 4, "disagree": 0}, "on_each_pair's_order": {"agree": 5, "disagree": 0, "too_close_to_tell": 1}}, "PBE0-D3(BJ) against ωB97M-V": {"on_each_member's_sign": {"agree": 4, "disagree": 0}, "on_each_pair's_order": {"agree": 5, "disagree": 0, "too_close_to_tell": 1}, "mean_difference": -0.0025, "mean_absolute_difference_as_percent_of_the_mean_size": 0.3, "mean_absolute_difference_in_changes_between_members_as_percent_of_their_mean_size": 14.6}, "r²SCAN-D4 against ωB97M-V": {"on_each_member's_sign": {"agree": 4, "disagree": 0}, "on_each_pair's_order": {"agree": 5, "disagree": 0, "too_close_to_tell": 1}, "mean_difference": 0.0525, "mean_absolute_difference_as_percent_of_the_mean_size": 0.7, "mean_absolute_difference_in_changes_between_members_as_percent_of_their_mean_size": 29.7}, "B2GP-PLYP-D3(BJ) against ωB97M-V": {"on_each_member's_sign": {"agree": 4, "disagree": 0}, "on_each_pair's_order": {"agree": 6, "disagree": 0}, "mean_difference": -0.01, "mean_absolute_difference_as_percent_of_the_mean_size": 0.1, "mean_absolute_difference_in_changes_between_members_as_percent_of_their_mean_size": 6.3}, "CCSD(T) against ωB97M-V": {"on_each_member's_sign": {"agree": 4, "disagree": 0}, "on_each_pair's_order": {"agree": 6, "disagree": 0}, "mean_difference": 0.01, "mean_absolute_difference_as_percent_of_the_mean_size": 0.1, "mean_absolute_difference_in_changes_between_members_as_percent_of_their_mean_size": 3.8}}}, {"quantity": "the adiabatic electron affinity, in eV", "methods_and_checks": ["Single points in PySCF, in a triple-zeta basis with diffuse functions (quadruple zeta for CCSD(T)), on ωB97X-D3(BJ) structures, with a shared spin–orbit shift and, unless the value is vertical, zero-point energy. A member may never have been made. Each ion has the lowest form that any start reached. Other isomers weren't searched for, and may lie lower. The check that follows covers only the members that are marked as within it. On 36 measured adiabatic electron affinities of transition metals' compounds (mostly oxides and carbonyls, with only two halides), ωB97M-V is off by a mean of 0.20 eV (9.8%), which passes the limit of 12% that was set beforehand, as do its trends."], "members": [{"member": "HfH3", "note": "It's within the check. The triplet of HfH3⁻ lies too close to its singlet to be sure of its spin. In the reference determinant of CCSD(T), HfH3⁻ is a mixture of spins (⟨S²⟩ is 0.38, against 0.00 for a pure singlet), which makes CCSD(T) less sure.", "ωB97M-V": 0.44, "PBE0-D3(BJ)": 0.51, "r²SCAN-D4": 0.61, "B2GP-PLYP-D3(BJ)": 0.49, "CCSD(T)": 0.63}, {"member": "HfH2Cl", "note": "In ωB97M-V, HfH2Cl⁻ is a mixture of spins (⟨S²⟩ is 0.19, against 0.00 for a pure singlet), and no energy is corrected for that.", "ωB97M-V": 0.78, "PBE0-D3(BJ)": 0.75, "r²SCAN-D4": 0.79, "B2GP-PLYP-D3(BJ)": 0.7, "CCSD(T)": 0.89}, {"member": "HfHCl2", "ωB97M-V": 1.05, "PBE0-D3(BJ)": 1.01, "r²SCAN-D4": 1.04, "B2GP-PLYP-D3(BJ)": 1.06, "CCSD(T)": 1.19}, {"member": "HfCl3", "ωB97M-V": 1.34, "PBE0-D3(BJ)": 1.2, "r²SCAN-D4": 1.1, "B2GP-PLYP-D3(BJ)": 1.33, "CCSD(T)": 1.45}], "agreement": {"margin": 0.05, "all methods": {"on_each_member's_sign": {"agree": 4, "disagree": 0}, "on_each_pair's_order": {"agree": 6, "disagree": 0}}, "PBE0-D3(BJ) against ωB97M-V": {"on_each_member's_sign": {"agree": 4, "disagree": 0}, "on_each_pair's_order": {"agree": 6, "disagree": 0}, "mean_difference": -0.035, "mean_absolute_difference_as_percent_of_the_mean_size": 7.8, "mean_absolute_difference_in_changes_between_members_as_percent_of_their_mean_size": 21.5}, "r²SCAN-D4 against ωB97M-V": {"on_each_member's_sign": {"agree": 4, "disagree": 0}, "on_each_pair's_order": {"agree": 6, "disagree": 0}, "mean_difference": -0.0175, "mean_absolute_difference_as_percent_of_the_mean_size": 11.9, "mean_absolute_difference_in_changes_between_members_as_percent_of_their_mean_size": 42.1}, "B2GP-PLYP-D3(BJ) against ωB97M-V": {"on_each_member's_sign": {"agree": 4, "disagree": 0}, "on_each_pair's_order": {"agree": 6, "disagree": 0}, "mean_difference": -0.0075, "mean_absolute_difference_as_percent_of_the_mean_size": 4.2, "mean_absolute_difference_in_changes_between_members_as_percent_of_their_mean_size": 13.8}, "CCSD(T) against ωB97M-V": {"on_each_member's_sign": {"agree": 4, "disagree": 0}, "on_each_pair's_order": {"agree": 6, "disagree": 0}, "mean_difference": 0.137, "mean_absolute_difference_as_percent_of_the_mean_size": 15.2, "mean_absolute_difference_in_changes_between_members_as_percent_of_their_mean_size": 9.1}}}, {"quantity": "the peak of the total cross section for ionisation by electrons, in Å²", "methods_and_checks": ["The binary-encounter-Bethe (BEB) model, on PySCF's Hartree–Fock orbitals with its threshold moved to DFT's ionisation energy, or on G₀W₀'s levels from ωB97X-D3(BJ). Both have core potentials beyond Ne. On 1 measured peak cross section of a transition metal's compound, BEB on Hartree–Fock's levels is off by 0.30 Å² (2.0%), but that is too few to judge."], "members": [{"member": "HfH3", "BEB on Hartree–Fock's levels": 6.69, "BEB on G₀W₀'s levels": 7.15}, {"member": "HfH2Cl", "BEB on Hartree–Fock's levels": 8.77, "BEB on G₀W₀'s levels": 9.57}, {"member": "HfHCl2", "BEB on Hartree–Fock's levels": 10.9, "BEB on G₀W₀'s levels": 12.0}, {"member": "HfCl3", "BEB on Hartree–Fock's levels": 13.0, "BEB on G₀W₀'s levels": 14.5}], "agreement": {"BEB on G₀W₀'s levels against BEB on Hartree–Fock's levels": {"on_each_member's_sign": {"agree": 4, "disagree": 0}, "on_each_pair's_order": {"agree": 6, "disagree": 0}, "mean_difference": 0.965, "mean_absolute_difference_as_percent_of_the_mean_size": 9.8, "mean_absolute_difference_in_changes_between_members_as_percent_of_their_mean_size": 16.2}}}, {"quantity": "the mean static electronic polarisability, in Å³", "methods_and_checks": ["ωB97M-V without its VV10 term, in PySCF, with all electrons in x2c-TZVPPall and diffuse functions. The polarisability is the electronic part alone, from the dipole in small static fields. The check that follows covers only the members that are marked as within it. On 16 measured polarisabilities (of hydrides, halides, three metallocenes and OsO4), ωB97M-V is off by a mean of 0.31 Å³ (3.6%), which passes the limit of 6% that was set beforehand, as do its trends."], "members": [{"member": "HfH3", "ωB97M-V": 8.48}, {"member": "HfH2Cl", "ωB97M-V": 9.85}, {"member": "HfHCl2", "ωB97M-V": 11.2}, {"member": "HfCl3", "ωB97M-V": 12.6}]}]}